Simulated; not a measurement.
{"formula": "Ba2LaNbO6", "space_group": "C2/m", "property": "core-level shift in X-ray photoemission", "of": {"line": "Nb 3d", "reference": "niobium, in space group 229"}, "method": {"name": "r²SCAN without spin–orbit coupling, with a core electron taken out of one atom in a supercell of 40 atoms, and the valence electrons relaxed (ΔSCF). Our own script subtracts the reference crystal's result", "program": "VASP 6.6.1, with our DFT code and pydefect 0.10.1 for a charged supercell's images", "known_error": "In our tests on 16 lines of oxides with a gap, 11 shifts were 0.4 to 1.5 eV above the measured ones, by 1.1 on average, and the others, which were Ti's and those of the narrow-gap Bi₂O₂Se, were up to 0.8 below them."}, "notes": ["The hole leaves the supercell charged. The screening part includes a correction of +0.53 eV for its periodic images, with the electrons' permittivity of 4.5 that our DFT code gives in r²SCAN.", "Counted from the valence band's top, as the known error's measurements of such crystals are too, a shift tells as much of that top as of the atom's charge. Counted from the Fermi level, as most spectra are, the line would lie higher by up to that top's real distance from the conduction band. The top is r²SCAN's, whose error differs between kinds of state, so a small shift between two crystals with unlike tops may be the functional's.", "A positive shift is a higher binding energy than the reference's. The initial-state part is from the level's depth in the ground state, and the screening part is positive where the hole is screened less well than in the reference. Satellites, vibrations and surfaces are left out.", "The level's depth is from the crystal's own cell, and the screening part from two runs of the supercell with the same settings, with the hole and without. There the hole's atom is a species of its own, and the others may have softer PAW files.", "The reference was calculated at its measured structure.", "The remaining notes are on the crystal's structure and ground state.", "In a wide-gap oxide of Ti, V, Nb, Ta, Mo or W, the gap in r²SCAN is typically 0 to 15% below the measured edge of absorption, by our tests."], "structure": {"cell": {"a": 10.529, "b": 6.092, "c": 6.171, "beta": 125.13}, "sites": [["Ba", "4i", 0.2478, 0, 0.7407], ["La", "2a", 0, 0, 0], ["Nb", "2d", 0, 0.5, 0.5], ["O", "4i", 0.2738, 0, 0.2012], ["O", "8j", 0.0402, 0.2687, 0.3152]], "relaxed_in": "r²SCAN", "starting_structure": "a measured one from the Crystallography Open Database"}, "values": {"binding_energy_from_the_valence_band_top_eV": 204.61, "binding_energy_shift_eV": 2.31, "initial_state_part_eV": 0.46, "screening_part_eV": 1.85, "counted_from": "the valence band's top", "reference_counted_from": "the Fermi level"}, "ground_state": {"method": "r²SCAN", "program": "our DFT code", "energy_above_hull_meV_per_atom": 0, "magnetic_order": "none"}, "run_times": {"this_property": ["Our DFT code, r²SCAN DFPT permittivity and Born charges with their ground state (10 atoms, 60 k-points, further k-points of its own for the field's response): 10 s on 16 vCPUs (AMD EPYC).", "pydefect, image-charge correction: 3 s on 4 vCPUs (AMD EPYC).", "Its runs, timed or not, include those on its reference."]}}